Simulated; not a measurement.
{"formula": "ZrPtSi3", "space_group": "P2/m", "property": "relaxed structure and formation energy", "method": {"name": "r²SCAN", "program": "dft", "known_error": "On alloys and other crystals with few anions or none in our tests, it missed measured formation enthalpies by 0.05 eV per atom and volumes by 1.5% on average. Its competing phases and elements may have used any of our builds. Put on one zero, their energies agreed within 0.13 meV per atom in nine of ten, but about one magnetic run in fifty ended in another state."}, "notes": ["A learned potential took the relaxation's first steps, and DFT finished it. No distortion of lower symmetry was looked for, except any that an order of spins or orbitals brings, so the crystal may be unstable against one.", "The values with spin–orbit coupling rest on a further run, with no atom moved. All the others leave it out.", "The hull is built from a list of measured and predicted phases of these elements, in the same method. Most of those were relaxed by a learned potential and then loosely by DFT, which in a few left the potential's cell as it was.", "In our tests the cohesive energies of 22 transition metals missed by 0.4 eV per atom on average, and a compound carries its elements' errors in proportion.", "The states at the Fermi level are averaged over about 0.1 eV.", "A label such as Si1 counts that element's sites, in the structure's order.", "The formation energy is relative to ω-Zr (lower in r²SCAN than its usual form), fcc Pt and diamond Si.", "Our list of phases has no other structure of this formula, so none was compared."], "structure": {"cell": {"a": 4.116, "b": 3.845, "c": 10.699, "beta": 100.24}, "sites": [["Zr", "2m", 0.1864, 0, 0.3576], ["Pt", "2n", 0.3584, 0.5, 0.7718], ["Si", "2m", 0.4524, 0, 0.1048], ["Si", "2n", 0.0689, 0.5, 0.1117], ["Si", "2n", 0.2751, 0.5, 0.5525]], "relaxed_in": "r²SCAN", "before_relaxation": {"source": "a calculated one from the Alexandria database", "space_group": "P2/m", "cell": {"a": 4.119, "b": 3.865, "c": 10.77, "beta": 100.5}, "sites": [["Zr", "2m", 0.1853, 0, 0.3574], ["Pt", "2n", 0.3635, 0.5, 0.7719], ["Si", "2m", 0.4484, 0, 0.1036], ["Si", "2n", 0.0617, 0.5, 0.1108], ["Si", "2n", 0.2757, 0.5, 0.5524]]}}, "values": {"formation_energy_eV_per_atom": -0.665, "energy_above_hull_meV_per_atom": 76, "cohesive_energy_eV_per_atom": 5.74, "band_gap_eV": 0.0, "states_at_fermi_level_per_eV_per_atom": 0.24, "unenhanced_sommerfeld_coefficient_mJ_per_K2_per_mol_of_atoms": 0.56, "density_g_per_cm3": 7.39, "volume_Å3_per_atom": 16.66, "magnetic_order": "none", "formation_energy_with_spin_orbit_eV_per_atom": -0.661, "band_gap_with_spin_orbit_eV": 0.0, "states_at_fermi_level_with_spin_orbit_per_eV_per_atom": 0.24, "dimensions_of_bonding": 3, "is_polar": false, "nearest_neighbours_Å": {"Pt–Si": 2.31, "Si–Si": 2.33, "Zr–Si": 2.81}, "neighbours": {"Zr": "9 Si at 2.81 to 3.23 Å, 4 Pt (2 at 3.09 and 2 at 3.17 Å) and 2 Zr at 3.63 and 3.65 Å", "Pt": "5 Si at 2.31 to 2.46 Å and 4 Zr (2 at 3.09 and 2 at 3.17 Å)", "Si1": "3 Si (1 at 2.34 and 2 at 2.50 Å), 2 Pt at 2.38 Å and 1 Zr at 3.09 Å", "Si2": "2 Pt at 2.33 and 2.46 Å, 3 Si (1 at 2.36 and 2 at 2.50 Å) and 2 Zr at 3.23 Å [2 more Si at 3.17 Å]", "Si3": "1 Pt at 2.31 Å, 2 Si at 2.33 and 2.34 Å and 6 Zr (2 at 2.81, 2 at 2.96 and 2 at 2.98 Å)"}, "shortest_distances_of_other_pairs_Å": {"Pt–Pt": 3.84}, "lowest_mixture_of_other_formulas": [{"formula": "ZrPtSi", "space_group": "Pnma", "share_of_atoms": 0.6, "formation_energy_eV_per_atom": -1.236, "structure_is_from": "the Materials Project"}, {"formula": "Si", "share_of_atoms": 0.4}], "energy_above_that_mixture_meV_per_atom": 76}, "notes_on_the_results": {"notes": ["No lower state came from starting with parallel spins.", "Its electrons could fill whole bands, but these overlap the next by at least 0.79 eV."]}, "run_times": {"relaxation_and_ground_state": ["The learned potential PET-MAD, first guess at the structure, which DFT may not use (10 atoms): 11 s on 4 vCPUs (AMD EPYC).", "r²SCAN single point, 2 runs (10 atoms): 10 s (60 k-points, spin-polarised) and 12 s (210 k-points, light settings) on 4 vCPUs.", "r²SCAN single point, 3 runs (10 atoms): from 8 s to 13 s (both of those: 210 k-points, spin-polarised, light settings) on 16 vCPUs, summing to 32 s.", "r²SCAN relaxation, 2 runs (10 atoms): 14 s (240 k-points, 6 steps) and 15 s (528 k-points, 4 steps) on 16 vCPUs (AMD EPYC).", "r²SCAN single point with band energies (10 atoms, 280 k-points, bands at 374 k-points): 14 s on 16 vCPUs (AMD EPYC).", "r²SCAN single point with density of states (10 atoms, 112 k-points, 896-point k-mesh for the density of states): 11 s on 16 vCPUs (AMD EPYC).", "r²SCAN+SOC single point with density of states (10 atoms, 112 k-points, 896-point k-mesh for the density of states): 30 s on 16 vCPUs (AMD EPYC).", "Together these used 33 vCPU-minutes."]}}